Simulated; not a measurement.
{"material": "amorphous SiO₂/largely crystalline HfO₂ with an oxide layer of 75% Sc and 25% Gd", "family": "dipole layers between amorphous silica and largely crystalline hafnia", "design": {"dopant": "Sc", "codopant": "Gd", "share": 25}, "added_cations_1e14_per_cm2": {"Gd": 1.81, "Sc": 5.44}, "method": "Learned potentials made this structure. NEP89 quenched the two films, and PET-MAD relaxed them, and then, with every mass set to 25 u, melted the middle of the stack at 5000 K, held it at 3200 K for 4.5 ps, cooled it to 1400 K in 9 ps and then to 100 K, and relaxed it. r²SCAN in VASP at 420 eV (PAW, Γ point, dipole correction) then relaxed it for up to 12 steps, towards 0.12 eV/Å. Atoms tagged 0 stayed where the potentials put them, and those tagged 2 moved as one body. A threshold shift is the vacuum step of a blank, which is the same stack with a layer of HfO₂, less this stack's. The learned potential is poor for open 4f shells, so it melted Y in place of Gd, and only the DFT relaxation tells the two apart. There Gd is trivalent, with its 4f electrons held in the core, so their levels are left out of the gap. Our DFT code has no PAW file of Eu, Gd or Yb with 4f in the core, so VASP calculated these cells. The undoped ones are our DFT code's.", "check_against_measurements": "This method missed its check: for six elements, differences between mean shifts were 0.32 V off, where 0.25 was allowed and predicting no change gives 0.44. That supports a large change's direction, and not its size. The other quantities are unchecked. Measured with Gd alone, in other stacks: about −0.35 V from a cap of unknown dose, though +0.11 V without the gate's silicon overlayer (Caraveo-Frescas et al., Applied Physics Letters, 2012). Measured with Sc alone, in other stacks: −0.05 V for a whole film of its oxide, with fixed charge taken out (Adachi et al., ECS Transactions 11(4), 157, 2007).", "limits": "There is no silicon channel, gate metal or fixed charge, and the layer was put at the interface by hand. The potentials have no explicit long-range electrostatics. PET-MAD's energies favour large dipoles more than r²SCAN's do, so it probably exaggerates differences between layers. The slab's free faces can set its gap. The melt's height is fixed by an assumed volume for each oxide, which the added thickness mostly repeats.", "note": "This is one small glass. Its step scatters from glass to glass by 0.6 to 1.2 V, depending on the layer, so only the mean of many is a prediction. A state's shares are of its weight inside VASP's PAW spheres, and another division would give other shares.", "zero_of_the_shifts": "The blank only adds HfO₂ to HfO₂, which should shift nothing, yet its vacuum step lies 0.26 ± 0.05 V from that of the stack with no layer, for an unknown cause. So the zero of these shifts is unsure by about that much, and those from the blank were mostly more negative than the measured ones.", "threshold_shift_of_all_cells_V": {"mean": -0.302, "standard_error": 0.073, "cells": 128, "mean_from_the_stack_with_no_layer": -0.037}, "r2SCAN": {"vacuum_step_hafnia_less_silica_eV": -1.718, "slab_gap_eV": 4.149, "highest_filled_state_shares": {"Si": 0.0, "O": 0.95, "Hf": 0.01, "Sc": 0.01, "Gd": 0.03}, "lowest_empty_state_shares": {"Si": 0.0, "O": 0.14, "Hf": 0.86, "Sc": 0.0, "Gd": 0.0}, "threshold_shift_V": -0.147, "largest_force_left_eV_per_angstrom": 0.132, "dopants": {"Gd": {"effective_coordination_number": 4.68, "oxygen_bond_angstrom": 2.268, "share_of_its_oxygens_on_Si": 0.55, "share_of_its_oxygens_on_Hf": 0.45}, "Sc": {"effective_coordination_number": 5.48, "oxygen_bond_angstrom": 2.11, "share_of_its_oxygens_on_Si": 0.31, "share_of_its_oxygens_on_Hf": 0.73}}, "Si_O_Si_bridges": 41, "oxygens_on_one_Si": 14, "O_O_bonds": 0}, "structure_from_the_learned_potentials": {"cell_angstrom": [10.5, 10.5, 29.0], "elements": "Si O O O O Si O Si O O O O O O O O Si O O O O Si Si O Si Si Si Si O O O O O O O O O Si O O O Si Si O O O Si O Si Si Si Si O O Si O O O O O O O Si Si O O Si Si O Si O O O O O O O Hf O O O O O O Hf Hf Hf Hf Hf Hf Hf O O Hf Hf Hf Hf Hf Hf Hf Hf Hf Hf O O O O O Hf O O O Hf O O Hf O O O O O O O O O O O O O Hf O O Hf O O O O O Hf O O O O O Sc O O O O O O Sc Gd O O Sc O O Sc Sc Gd O O Sc", "tags": "00000110011001011111111110001000100000011011111001110100100101001111111022111212111212111222212111111221221221112122111222122212221122221112211211111111111111111111", "positions_angstrom": [[9.438, 1.567, 7.408], [3.667, 6.087, 7.567], [10.252, 8.343, 5.787], [7.912, 2.169, 7.561], [0.241, 3.894, 8.689], [2.092, 4.672, 14.099], [8.194, 3.618, 13.971], [0.986, 3.529, 7.316], [6.335, 0.138, 7.322], [6.889, 5.735, 11.567], [7.528, 0.064, 10.84], [3.45, 8.221, 9.09], [4.907, 9.695, 5.43], [1.375, 2.347, 10.662], [9.073, 8.654, 8.287], [0.058, 2.61, 12.879], [3.627, 2.308, 15.3], [6.568, 1.611, 13.887], [2.274, 6.341, 14.055], [4.635, 6.398, 12.571], [5.616, 9.89, 14.303], [6.278, 6.887, 10.628], [6.98, 3.016, 13.129], [3.301, 3.864, 14.781], [0.137, 5.242, 9.63], [6.342, 1.71, 7.677], [2.511, 9.424, 8.5], [1.383, 8.343, 5.991], [10.447, 7.554, 14.137], [2.467, 2.821, 7.438], [5.47, 8.047, 7.371], [5.261, 2.635, 6.861], [0.7, 4.352, 14.896], [9.355, 0.16, 6.627], [1.267, 4.969, 6.641], [10.402, 2.577, 6.552], [9.43, 6.233, 9.027], [3.481, 10.419, 5.842], [10.253, 1.352, 8.802], [1.868, 10.413, 9.574], [4.927, 6.487, 9.801], [2.72, 5.62, 6.321], [5.208, 0.682, 13.453], [10.244, 4.506, 11.048], [6.008, 1.714, 9.312], [8.855, 9.109, 15.96], [0.76, 3.428, 11.734], [7.583, 8.795, 6.042], [6.082, 9.27, 6.507], [6.446, 1.295, 10.823], [6.001, 5.698, 12.978], [8.723, 7.585, 9.383], [2.229, 6.995, 5.557], [10.415, 0.208, 11.215], [9.071, 9.065, 6.698], [2.196, 9.582, 5.272], [8.406, 9.164, 13.069], [1.453, 8.596, 7.597], [3.56, 4.339, 5.654], [7.169, 7.208, 9.317], [3.37, 10.364, 7.482], [1.485, 6.051, 9.913], [4.518, 7.212, 8.38], [3.714, 2.834, 6.341], [7.114, 2.594, 11.562], [1.369, 6.597, 16.402], [7.736, 9.144, 11.583], [1.379, 7.414, 14.965], [1.96, 4.392, 12.463], [0.715, 0.975, 10.058], [5.241, 0.75, 11.807], [3.457, 1.497, 5.411], [0.222, 9.82, 21.702], [3.726, 2.046, 21.91], [7.14, 1.001, 17.79], [1.877, 8.612, 20.015], [5.528, 8.643, 20.047], [7.225, 0.574, 23.29], [5.462, 3.367, 20.092], [7.221, 9.82, 21.703], [3.712, 0.708, 18.016], [5.228, 5.858, 19.567], [1.958, 3.359, 20.104], [5.473, 6.981, 23.721], [7.186, 10.135, 19.533], [3.724, 0.572, 23.289], [0.107, 9.44, 12.674], [8.816, 2.25, 17.842], [1.817, 7.503, 18.274], [1.973, 8.411, 22.186], [8.974, 3.164, 22.206], [8.972, 4.538, 23.675], [1.975, 1.724, 23.726], [0.141, 10.158, 19.575], [5.474, 8.411, 22.186], [2.099, 1.988, 18.151], [0.11, 10.179, 16.072], [3.772, 9.934, 19.548], [7.064, 4.69, 19.603], [3.733, 4.542, 19.657], [5.676, 7.335, 18.262], [7.223, 5.831, 23.3], [3.723, 5.831, 23.3], [5.875, 6.08, 16.774], [8.973, 6.98, 23.721], [5.472, 9.785, 23.653], [0.256, 8.865, 17.918], [1.971, 4.538, 23.675], [5.474, 3.163, 22.207], [3.725, 8.226, 18.136], [7.014, 8.874, 17.86], [10.349, 6.244, 18.506], [0.223, 5.83, 23.299], [8.76, 6.388, 16.23], [3.721, 4.571, 21.721], [0.224, 0.574, 23.289], [1.935, 0.635, 19.749], [0.184, 0.211, 14.178], [2.254, 1.865, 16.092], [0.222, 4.572, 21.719], [5.473, 4.539, 23.674], [7.224, 4.573, 21.72], [0.484, 3.559, 17.972], [0.224, 2.049, 21.91], [8.976, 9.783, 23.654], [1.972, 6.98, 23.719], [5.473, 0.648, 19.766], [3.724, 7.294, 21.904], [0.222, 7.294, 21.902], [8.974, 8.41, 22.186], [7.582, 6.463, 18.895], [8.984, 3.757, 19.892], [1.975, 3.163, 22.206], [8.974, 1.723, 23.728], [7.223, 7.294, 21.903], [7.225, 2.049, 21.911], [9.038, 1.27, 15.987], [0.284, 0.918, 17.77], [0.375, 4.658, 19.638], [5.476, 1.723, 23.728], [1.974, 9.786, 23.654], [1.679, 8.903, 15.499], [8.948, 0.858, 19.555], [3.719, 9.819, 21.701], [9.85, 2.706, 14.634], [7.062, 3.545, 17.971], [3.642, 3.375, 18.091], [8.97, 3.765, 16.399], [3.852, 1.425, 13.929], [8.965, 8.282, 10.845], [8.966, 8.762, 19.937], [10.4, 5.123, 16.631], [7.074, 0.137, 15.758], [2.202, 5.846, 19.334], [5.797, 4.116, 13.352], [8.876, 7.719, 18.01], [1.704, 8.477, 12.206], [6.972, 6.304, 14.165], [8.51, 7.618, 14.6], [5.332, 2.087, 18.173], [2.716, 6.726, 11.562], [5.035, 2.159, 16.124], [6.35, 8.301, 11.465], [7.25, 4.987, 15.898]]}, "structure_after_r2SCAN": {"cell_angstrom": [10.5, 10.5, 29.0], "elements": "Si O O O O Si O Si O O O O O O O O Si O O O O Si Si O Si Si Si Si O O O O O O O O O Si O O O Si Si O O O Si O Si Si Si Si O O Si O O O O O O O Si Si O O Si Si O Si O O O O O O O Hf O O O O O O Hf Hf Hf Hf Hf Hf Hf O O Hf Hf Hf Hf Hf Hf Hf Hf Hf Hf O O O O O Hf O O O Hf O O Hf O O O O O O O O O O O O O Hf O O Hf O O O O O Hf O O O O O Sc O O O O O O Sc Gd O O Sc O O Sc Sc Gd O O Sc", "tags": "00000110011001011111111110001000100000011011111001110100100101001111111022111212111212111222212111111221221221112122111222122212221122221112211211111111111111111111", "positions_angstrom": [[9.438, 1.567, 7.408], [3.667, 6.087, 7.567], [10.252, 8.343, 5.787], [7.912, 2.169, 7.561], [0.241, 3.894, 8.689], [1.8, 4.568, 14.126], [7.885, 3.417, 14.003], [0.986, 3.529, 7.316], [6.335, 0.138, 7.322], [6.71, 5.588, 11.556], [7.31, -0.021, 10.808], [3.45, 8.221, 9.09], [4.907, 9.695, 5.43], [1.28, 2.297, 10.711], [9.073, 8.654, 8.287], [-0.234, 2.536, 12.811], [3.213, 2.108, 15.223], [6.159, 1.47, 13.843], [2.0, 6.239, 14.099], [4.433, 6.308, 12.58], [5.171, 9.742, 14.158], [6.231, 6.771, 10.584], [6.674, 2.861, 13.139], [2.975, 3.711, 14.813], [0.091, 5.219, 9.63], [6.342, 1.71, 7.677], [2.511, 9.424, 8.5], [1.383, 8.343, 5.991], [10.136, 7.419, 14.05], [2.467, 2.821, 7.438], [5.47, 8.047, 7.371], [5.261, 2.635, 6.861], [0.38, 4.229, 14.863], [9.355, 0.16, 6.627], [1.267, 4.969, 6.641], [10.402, 2.577, 6.552], [9.43, 6.233, 9.027], [3.481, 10.419, 5.842], [10.253, 1.352, 8.802], [1.845, 10.387, 9.59], [4.899, 6.414, 9.751], [2.72, 5.62, 6.321], [4.816, 0.561, 13.33], [10.117, 4.475, 11.012], [5.915, 1.696, 9.277], [8.469, 8.96, 15.909], [0.567, 3.361, 11.732], [7.583, 8.795, 6.042], [6.082, 9.27, 6.507], [6.23, 1.213, 10.788], [5.771, 5.554, 12.931], [8.699, 7.575, 9.372], [2.229, 6.995, 5.557], [10.326, 0.132, 11.19], [9.071, 9.065, 6.698], [2.196, 9.582, 5.272], [8.177, 9.126, 13.064], [1.453, 8.596, 7.597], [3.56, 4.339, 5.654], [7.161, 7.133, 9.313], [3.37, 10.364, 7.482], [1.422, 6.038, 9.935], [4.518, 7.212, 8.38], [3.714, 2.834, 6.341], [6.884, 2.475, 11.581], [0.968, 6.528, 16.366], [7.565, 9.081, 11.561], [1.039, 7.334, 14.923], [1.735, 4.302, 12.5], [0.667, 0.924, 10.071], [4.956, 0.667, 11.686], [3.457, 1.497, 5.411], [-0.258, 9.69, 21.59], [3.246, 1.916, 21.798], [6.686, 0.887, 17.766], [1.406, 8.479, 19.948], [5.059, 8.491, 19.952], [6.745, 0.444, 23.179], [4.997, 3.228, 19.994], [6.741, 9.689, 21.592], [3.237, 0.555, 17.948], [4.747, 5.682, 19.363], [1.501, 3.209, 20.021], [4.993, 6.85, 23.61], [6.721, 9.997, 19.454], [3.244, 0.442, 23.177], [-0.128, 9.421, 12.69], [8.336, 2.106, 17.772], [1.345, 7.358, 18.246], [1.493, 8.281, 22.074], [8.494, 3.034, 22.094], [8.492, 4.408, 23.563], [1.495, 1.594, 23.614], [-0.326, 10.037, 19.504], [4.994, 8.28, 22.074], [1.643, 1.849, 18.068], [-0.33, 10.07, 16.053], [3.303, 9.778, 19.457], [6.585, 4.559, 19.485], [3.263, 4.385, 19.558], [5.206, 7.216, 18.144], [6.743, 5.7, 23.189], [3.243, 5.701, 23.188], [5.453, 6.041, 16.623], [8.493, 6.849, 23.609], [4.992, 9.655, 23.541], [-0.18, 8.758, 17.859], [1.491, 4.408, 23.563], [4.995, 3.032, 22.095], [3.248, 8.08, 18.071], [6.54, 8.767, 17.762], [9.912, 6.129, 18.463], [-0.257, 5.7, 23.187], [8.395, 6.267, 16.174], [3.242, 4.44, 21.609], [-0.256, 0.444, 23.177], [1.467, 0.492, 19.658], [-0.212, 0.221, 14.19], [1.818, 1.685, 16.001], [-0.258, 4.442, 21.608], [4.993, 4.408, 23.563], [6.744, 4.442, 21.608], [0.158, 3.474, 17.881], [-0.256, 1.919, 21.799], [8.496, 9.653, 23.542], [1.492, 6.85, 23.608], [4.996, 0.485, 19.689], [3.244, 7.164, 21.792], [-0.258, 7.163, 21.791], [8.494, 8.279, 22.074], [7.107, 6.332, 18.802], [8.519, 3.615, 19.749], [1.495, 3.032, 22.094], [8.494, 1.592, 23.616], [6.743, 7.163, 21.791], [6.746, 1.918, 21.8], [8.574, 1.118, 15.951], [-0.19, 0.824, 17.719], [-0.071, 4.52, 19.536], [4.996, 1.593, 23.616], [1.495, 9.655, 23.542], [1.256, 8.846, 15.442], [8.485, 0.715, 19.496], [3.239, 9.689, 21.589], [9.581, 2.501, 14.588], [6.566, 3.458, 17.831], [3.181, 3.222, 17.993], [8.598, 3.624, 16.41], [3.442, 1.306, 13.794], [8.862, 8.272, 10.858], [8.489, 8.631, 19.851], [10.021, 5.003, 16.554], [6.6, -0.044, 15.71], [1.749, 5.694, 19.271], [5.509, 3.986, 13.316], [8.421, 7.592, 17.92], [1.485, 8.463, 12.351], [6.72, 6.14, 14.126], [8.204, 7.486, 14.516], [4.865, 1.929, 18.105], [2.532, 6.723, 11.655], [4.602, 1.869, 16.052], [6.237, 8.166, 11.446], [6.87, 4.861, 15.893]]}, "run_times": ["melt and quench of 2 cells with the learned potential PET-MAD, 64 runs (164 atoms): 2,049 to 6,253 s each on 4 vCPUs (AMD EPYC, Intel Xeon).", "r²SCAN relaxation in VASP, 128 runs (164 atoms): 1,185 to 4,456 s each on 16 vCPUs (AMD EPYC, Intel Xeon).", "HSE06 single point in VASP, 4 runs (164 atoms): 1,251 to 1,996 s each on 16 vCPUs (AMD EPYC, Intel Xeon)."]}